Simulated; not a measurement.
{"formula": "Mg2FeWO6", "space_group": "P1", "property": "relaxed structure and formation energy", "method": {"name": "r²SCAN+U (U = 2.5 eV on Fe and 3 eV on W)", "program": "dft", "known_error": "On oxides and halides with a U in our tests, it missed measured formation enthalpies by 0.03 eV per atom and volumes by 1% on average. Its competing phases and elements may have used any of our builds. Put on one zero, their energies agreed within 0.13 meV per atom in nine of ten, but about one magnetic run in fifty ended in another state."}, "notes": ["A learned potential took the relaxation's first steps, and DFT finished it. No distortion of lower symmetry was looked for, except any that an order of spins or orbitals brings, so the crystal may be unstable against one.", "The values with spin–orbit coupling rest on a further run, with no atom moved and the spins started along c. All the others leave it out.", "The hull is built from a list of measured and predicted phases of these elements, in the same method. Most of those were relaxed by a learned potential and then loosely by DFT, which in a few left the potential's cell as it was.", "The energies of the metals with a U, and of O₂, F₂ and Cl₂, each have a shift that is fitted to measured formation enthalpies.", "A label such as Mg1 counts that element's sites, in the structure's order.", "The formation energy is relative to hcp Mg, Fe's fitted energy, W's fitted energy and O₂'s fitted energy.", "Its gap is called direct or indirect in the zone of the magnetic cell, which is twice as large as the crystal's primitive cell and folds its bands.", "The formation energy isn't corrected for spin–orbit coupling.", "In our tests on oxides, the gap in r²SCAN with a U missed measured ones by 0.5 eV on average, and was about as often too wide as too narrow.", "r²SCAN+U can choose the wrong magnetic order, or give one to a crystal that really has none."], "caution": "Some of these results are doubtful; see the notes after them.", "values": {"formation_energy_eV_per_atom": -2.431, "energy_above_hull_meV_per_atom": 30, "band_gap_eV": 1.83, "gap_is_direct": false, "least_direct_gap_eV": 1.89, "density_g_per_cm3": 5.96, "volume_Å3_per_atom": 10.72, "magnetic_order": "antiferromagnetic", "kind_of_order_is_decided_in_this_method": true, "net_moment_μB_per_formula_unit": 0.0, "band_gap_with_spin_orbit_eV": 1.74, "dimensions_of_bonding": 3, "is_polar": true, "nearest_neighbours_Å": {"W–O": 1.87, "Fe–O": 1.98, "Mg–O": 2.0}, "neighbours": {"Mg1 and Mg2": "6 O at 2.00 to 2.21 Å [MgO₆ octahedron, uneven bonds, angles 74 to 106°]", "Fe": "6 O at 1.98 to 2.34 Å [FeO₆ octahedron, uneven bonds, angles 78 to 105°]", "W": "6 O at 1.87 to 2.01 Å [WO₆ octahedron, angles 81 to 100°]", "O1, O3 and O5": "1 W at 1.87 to 1.88 Å, 2 Mg at 2.05 to 2.21 Å and 1 Fe at 2.21 to 2.34 Å", "O2, O4 and O6": "1 W at 1.96 to 2.01 Å, 2 Mg at 2.00 to 2.17 Å and 1 Fe at 1.98 to 2.08 Å"}, "shortest_distances_of_other_pairs_Å": {"Mg–W": 2.84, "Mg–Fe": 2.98, "Fe–W": 3.64, "Mg–Mg": 3.73}, "lowest_mixture_of_other_formulas": [{"formula": "MgWO4", "space_group": "P2/c", "share_of_atoms": 0.6, "formation_energy_eV_per_atom": -2.603, "structure_is_from": "the Materials Project"}, {"formula": "MgFe2O4", "space_group": "P4_122", "share_of_atoms": 0.233, "formation_energy_eV_per_atom": -2.111, "structure_is_from": "the Materials Project"}, {"formula": "MgO", "space_group": "Fm-3m", "share_of_atoms": 0.133, "formation_energy_eV_per_atom": -3.047, "structure_is_from": "the Materials Project"}, {"formula": "Fe", "share_of_atoms": 0.033}], "energy_above_that_mixture_meV_per_atom": 30}, "structure": {"cell": {"a": 5.147, "b": 5.157, "c": 5.49, "alpha": 117.08, "beta": 91.11, "gamma": 119.55}, "sites": [["Mg", "1a", 0, 0, 0], ["Mg", "1a", 0.5005, 0.9989, 0.4988], ["Fe", "1a", 0.2173, 0.4319, 0.6424], ["W", "1a", 0.7028, 0.4068, 0.1113], ["O", "1a", 0.0721, 0.8627, 0.302], ["O", "1a", 0.3221, 0.9389, 0.8347], ["O", "1a", 0.4413, 0.5152, 0.3039], ["O", "1a", 0.6076, 0.5124, 0.8243], ["O", "1a", 0.8052, 0.2397, 0.313], ["O", "1a", 0.8954, 0.2208, 0.8297]], "relaxed_in": "r²SCAN+U (U = 2.5 eV on Fe and 3 eV on W)", "before_relaxation": {"source": "a calculated one from the Alexandria database", "space_group": "P1", "cell": {"a": 5.219, "b": 5.227, "c": 5.571, "alpha": 117.03, "beta": 91.05, "gamma": 119.56}, "sites": [["Mg", "1a", 0, 0, 0], ["Mg", "1a", 0.4978, 0.9929, 0.4918], ["Fe", "1a", 0.2126, 0.4254, 0.6335], ["W", "1a", 0.7004, 0.4029, 0.1038], ["O", "1a", 0.0728, 0.8647, 0.3036], ["O", "1a", 0.3201, 0.9357, 0.8335], ["O", "1a", 0.4393, 0.5134, 0.305], ["O", "1a", 0.6074, 0.5134, 0.8254], ["O", "1a", 0.8039, 0.238, 0.3128], ["O", "1a", 0.8959, 0.2195, 0.8286]]}}, "notes_on_the_results": {"notes": ["Through its 6 O, Mg1 shares a face with 1 Fe, edges with 3 W, and corners with 6 Mg (Mg–O–Mg 124 to 133°) and 3 Fe. Through its 6 O, Mg2 shares a face with 1 W, edges with 3 Fe, and corners with 6 Mg (Mg–O–Mg 124 to 133°) and 3 W. Through its 6 O, Fe shares a face with 1 Mg, edges with 3 Mg, and corners with 3 Mg and 6 W. Through its 6 O, W shares a face with 1 Mg, edges with 3 Mg, and corners with 3 Mg and 6 Fe.", "Another structure of this formula, one from the Materials Project in space group P2_1/c, lies 37 meV per atom above the crystal.", "The lowest calculated mixture of competing phases rests on the fitted energy of Fe, with which that metal's compounds are usually off by 0.1 eV for each of its atoms, and seldom by over 0.3. Alloys and other metal-rich compounds of Fe are left out in r²SCAN+U, and one of them might lower the mixture.", "Occupations of the d shells' natural orbitals, out of 1 for each spin, with U = 2.5 eV on Fe and 3 eV on W: Fe, majority 1.00 × 3, 0.99, 0.98 and minority 0.98, 0.12, 0.08, 0.04 × 2; W, 0.40 × 2, 0.34, 0.33 × 2 in both spins.", "The electrons with a U may settle in several states, and this is the lowest that a search found in this cell."]}, "run_times": {"relaxation_and_ground_state": ["The learned potential PET-OMat, first guess at the structure, which DFT may not use (10 atoms): 12 s on 4 vCPUs (AMD EPYC).", "r²SCAN+U single point, 11 runs: from 11 s (10 atoms, 100 k-points, light settings) to 57 s (10 atoms, 100 k-points, spin-polarised) on 4 vCPUs, summing to 5.0 min.", "r²SCAN+U single point, 7 runs (20 atoms, spin-polarised, light settings): from 11 s (45 k-points) to 19 s (48 k-points) on 16 vCPUs (AMD EPYC), summing to 1.7 min.", "r²SCAN+U search for the lowest filling of the orbitals, 2 runs (spin-polarised, light settings): 39 s (20 atoms, 12 k-points) and 83 s (10 atoms, 3×3×3 k-mesh) on 4 vCPUs (Intel Xeon).", "r²SCAN+U relaxation, 4 runs (spin-polarised): from 26 s (10 atoms, 100 k-points, 8 steps) to 72 s (20 atoms, 196 k-points, 3 steps) on 16 vCPUs (AMD EPYC), summing to 2.9 min.", "r²SCAN+U single point with band energies, 3 runs (20 atoms, spin-polarised): from 14 s (32 k-points, bands at 13 k-points) to 69 s (196 k-points, bands at 134 k-points) on 16 vCPUs (AMD EPYC), summing to 2.3 min.", "r²SCAN+U+SOC single point with band energies (20 atoms, 32 k-points, bands at 13 k-points): 37 s on 16 vCPUs (AMD EPYC).", "Together these used 2.5 vCPU-hours."]}}